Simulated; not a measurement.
{"formula": "GeAs2", "space_group": "Pbam", "property": "dielectric response", "method": {"name": "r²SCAN perturbation theory for the field, and r²SCAN+rVV10 finite displacements for the vibrations, at 0 K", "program": "dft", "known_error": "In our tests against measurements, in r²SCAN, electronic permittivities of main-group and closed-shell compounds were typically 4% too high (65 crystals), and static ones under 20 were 4% off (85, mostly measured at room temperature)."}, "notes": ["In our tests on crystals that have gaps under 1.5 eV and no Pb or Bi, the electronic permittivity was up to 40% off.", "The indices and the reflectance, at normal incidence, hold well below the gap and above the vibrations, and the polarisability is by Clausius and Mossotti's relation. A single permittivity is a mean over directions, and the single index and the reflectance follow from the mean electronic permittivity. The principal indices are listed lowest first, and the birefringence is their spread.", "Tensors have x along a and y in the plane of a and b, and a Born tensor is that of the atom at its site's listed position, with a row for each direction of the field. An element's sites are numbered in the structure's order.", "The listed frequencies are harmonic, at Γ and transverse, with each degenerate set given once. Stability away from Γ wasn't calculated."], "caution": "Some of these results are doubtful; see the notes after them.", "structure": {"cell": {"a": 10.318, "b": 14.992, "c": 3.724}, "sites": [["Ge", "4g", 0.0835, 0.141, 0], ["Ge", "4h", 0.1993, 0.7672, 0.5], ["As", "4g", 0.1528, 0.2957, 0], ["As", "4g", 0.226, 0.5423, 0], ["As", "4h", 0.0576, 0.8985, 0.5], ["As", "4h", 0.1029, 0.6132, 0.5]], "relaxed_in": "r²SCAN+rVV10", "starting_structure": "a calculated one from the Materials Project"}, "values": {"static_permittivity": 13.1, "electronic_permittivity": 12.4, "ionic_permittivity": 0.71, "refractive_index": 3.53, "principal_refractive_indices": [3.374, 3.5, 3.695], "birefringence": 0.321, "reflectance_below_the_gap": 0.311, "electronic_polarisability_Å3_per_formula_unit": 13.6, "static_permittivity_tensor": [[13.2, 0, 0], [0, 11.7, 0], [0, 0, 14.5]], "electronic_permittivity_tensor": [[12.3, 0, 0], [0, 11.4, 0], [0, 0, 13.7]], "born_charges_e": [{"site": "Ge1", "mean": 1.27, "tensor": [[1.63, 0.55, 0], [0.13, 0.29, 0], [0, 0, 1.89]]}, {"site": "Ge2", "mean": 1.38, "tensor": [[1.46, -1.18, 0], [-0.62, 0.97, 0], [0, 0, 1.69]]}, {"site": "As1", "mean": -0.99, "tensor": [[-1.03, -0.76, 0], [-0.22, -0.45, 0], [0, 0, -1.49]]}, {"site": "As2", "mean": -0.22, "tensor": [[-0.64, 0.25, 0], [-0.3, 0.05, 0], [0, 0, -0.07]]}, {"site": "As3", "mean": -1.08, "tensor": [[-1.41, -0.12, 0], [0.03, -0.09, 0], [0, 0, -1.74]]}, {"site": "As4", "mean": -0.36, "tensor": [[0, -0.09, 0], [0.14, -0.77, 0], [0, 0, -0.29]]}], "infrared_active_frequencies_cm-1": [42, 50, 70, 73, 83, 93, 116, 120, 126, 131, 172, 175, 191, 201, 218, 247, 251, 255, 258, 260, 262, 267, 271, 273, 278, 287, 299], "permittivity_that_each_adds": [0.0, 0.02, 0.03, 0.01, 0.01, 0.0, 0.02, 0.08, 0.0, 0.02, 0.0, 0.0, 0.0, 0.0, 0.0, 0.02, 0.04, 0.02, 0.0, 0.03, 0.24, 0.0, 0.01, 0.08, 0.0, 0.05, 0.0], "other_optical_frequencies_cm-1": [23, 23, 38, 51, 54, 55, 60, 67, 78, 79, 80, 80, 85, 87, 93, 116, 119, 131, 134, 173, 177, 188, 202, 217, 218, 218, 248, 250, 254, 254, 254, 259, 259, 261, 262, 263, 266, 272, 273, 278, 288, 298], "highest_polar_longitudinal_frequency_cm-1": 300}, "ground_state": {"method": "r²SCAN+rVV10", "program": "dft", "energy_above_hull_meV_per_atom": 0, "magnetic_order": "none"}, "notes_on_the_results": {"notes": ["Light that passes straight through the layers has indices of 3.500 and 3.695, which differ by 0.195. The least direct gap is only 1.02 eV in r²SCAN+rVV10, whose gaps are usually too narrow, so the electronic permittivity and the figures that grow with it may be too large. In our tests r²SCAN's ε∞ was 7% above measurement in GaAs, but 29% in Cu₂O, whose band edge has d states.", "For a field straight across the layers the static permittivity is 11.7. Of the 0.71 that the ions add to the mean permittivity, 0.24 comes from the vibration at 262 cm⁻¹ (kinetic energy 52% Ge and 48% As), 0.08 from that at 273 cm⁻¹ (59% Ge and 41% As) and 0.08 from that at 120 cm⁻¹ (72% As and 28% Ge). The polar vibrations' mean frequency, weighted by what each adds and taken over inverse squares, is 165 cm⁻¹. That leaves out those under 70 cm⁻¹, which together add only 0.03.", "The lowest optical vibration's kinetic energy is 66% As and 34% Ge, and the highest one's 62% Ge and 38% As.", "The structure's symmetry forbids piezoelectricity.", "The remaining notes are on the crystal's structure and ground state.", "At its size, the gap in r²SCAN+rVV10 is typically 20 to 40% too narrow, by our tests, and can be under half the real one."]}, "run_times": {"this_property": ["r²SCAN+rVV10 finite-difference Γ-point phonons with their ground state (24 atoms, 60 k-points): 6.4 min on 16 vCPUs (AMD EPYC).", "r²SCAN DFPT permittivity and Born charges with their ground state (24 atoms, 60 k-points, 280-point k-mesh for the density and further k-points of its own for the field's response): 6.2 min on 16 vCPUs (AMD EPYC).", "Together these used 3.4 vCPU-hours."]}}